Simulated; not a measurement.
{"formula": "BiIn2S4", "space_group": "Imma", "property": "core-level shift in X-ray photoemission", "of": {"line": "Bi 4f", "reference": "bismuth, in space group 166"}, "method": {"name": "r²SCAN without spin–orbit coupling, with a core electron lifted to the Fermi level on one atom in a supercell of 56 atoms, and the valence electrons relaxed (ΔSCF). Our own script subtracts the reference crystal's result", "program": "VASP 6.6.1", "known_error": "In our tests on 43 lines of metals it missed the measured shifts by 0.3 eV on average, and Pd's and Pt's in intermetallics were about 0.6 too high."}, "notes": ["A positive shift is a higher binding energy than the reference's. The initial-state part is from the level's depth in the ground state, and the screening part is positive where the hole is screened less well than in the reference. Satellites, vibrations and surfaces are left out.", "The level's depth is from the crystal's own cell, and the screening part from two runs of the supercell with the same settings, with the hole and without. There the hole's atom is a species of its own, and the others may have softer PAW files.", "The reference was calculated at its measured structure.", "The remaining notes are on the crystal's structure and ground state.", "Another structure of this formula, one built by analogy with a form of BiGa₂S₄, in space group P4/nnc, lies 79 meV per atom below the crystal."], "caution": "Some of these results are doubtful; see the notes after them.", "structure": {"cell": {"a": 7.875, "b": 8.095, "c": 11.25}, "sites": [["Bi", "4a", 0, 0, 0], ["In", "4c", 0.25, 0.25, 0.25], ["In", "4e", 0, 0.25, 0.6342], ["S", "8h", 0, 0.024, 0.2501], ["S", "8i", 0.2487, 0.25, 0.0102]], "relaxed_in": "r²SCAN+rVV10", "starting_structure": "a calculated one from the Alexandria database"}, "values": {"binding_energy_from_the_fermi_level_eV": 158.79, "binding_energy_shift_eV": 1.79, "initial_state_part_eV": 1.62, "screening_part_eV": 0.18, "counted_from": "the Fermi level", "reference_counted_from": "the Fermi level"}, "ground_state": {"method": "r²SCAN+rVV10", "program": "our DFT code", "energy_above_hull_meV_per_atom": 120, "magnetic_order": "none"}, "notes_on_the_results": {"notes": ["In the supercell of the reference, bismuth, the hole raises the Fermi level by 0.3 eV, so these energies may all be too low by up to that much.", "The remaining notes are on the crystal's structure and ground state.", "Spin–orbit coupling takes the ground state's density of states at the Fermi level from 0.25 to 0.30 per eV per atom."]}, "run_times": {"this_property": ["VASP, r²SCAN ground state with its core levels, 2 runs: 60 s (2 atoms, 15×15×15 k-mesh) and 5.2 min (14 atoms, 288 k-points) on 16 vCPUs (AMD EPYC).", "VASP, r²SCAN ΔSCF core-level binding energy from a ground state and a core-hole run, 2 runs: 3.5 min (32 atoms, 3×3×3 k-mesh) and 8.3 min (56 atoms, 16 k-points) on 16 vCPUs (AMD EPYC).", "Together these used 4.8 vCPU-hours.", "Its runs, timed or not, include those on its reference."]}}